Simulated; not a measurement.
{"formula": "Ti2AgIn3", "space_group": "P4/mmm", "property": "orbital make-up of the electronic states", "method": {"name": "r²SCAN, with Löwdin's projections of the states", "program": "our DFT code", "known_error": "In our tests on 61 crystals, our DFT code and VASP agreed within 0.05 eV on a centre and 1 point on a share nine times in ten, but another choice of orbitals often changes a share by 10 to 60% of itself, and typically moves a centre by 0.1 eV, or by 0.3 for an early metal's d and 0.7 for a metal's p."}, "notes": ["Our DFT code projects the states on free atoms' orbitals, made orthogonal by Löwdin's method, and our own script averages over energy, so counts and shares are approximate.", "A shell's centre is the mean energy of the middle 80% of its filled states, over all its element's atoms, and its marks are the means around their 10% and 90% points. Its count includes its share of the bonds, so a formally empty shell has one too.", "Energies are from the Fermi level, and states are counted down to −12 eV, or −17 for Ti 3d, In 5s and In 5p. A shell may have gaps between its marks, so its centre is a mean and needn't be a level. Weight in a distant band can pull a mark far out, and the centre too.", "Densities of states are of both spins, and are converged to about 5%, except beside narrow peaks and in dips. Those at the Fermi level are averaged over about 0.1 eV, so beside a steep edge they take in its tail.", "The rest of the states lies in shells that aren't named, such as most elements' outer s, or in no orbital, as between the atoms. Most metals' empty p shells aren't projected on, so their neighbours' counts and shares take in part of that weight.", "These states are calculated without spin–orbit coupling, which would split In 5p."], "caution": "The crystal's structure or ground state is in some doubt; see the notes after the results.", "values": {"filled_shells": {"Ti 3d": {"electrons_per_atom": 2.9, "centre_eV": -1.27, "lower_mark_eV": -3.8, "upper_mark_eV": -0.3}, "Ag 4d": {"electrons_per_atom": 9.8, "centre_eV": -5.47, "lower_mark_eV": -6.5, "upper_mark_eV": -4.5}, "In 5s": {"electrons_per_atom": 1.1, "centre_eV": -6.35, "lower_mark_eV": -9.1, "upper_mark_eV": -2.7}, "In 5p": {"electrons_per_atom": 2.4, "centre_eV": -3.37, "lower_mark_eV": -7.5, "upper_mark_eV": -0.9}}, "states_at_the_fermi_level_per_eV_per_atom": 0.54, "mean_states_per_eV_per_atom_in_ranges_from_the_fermi_level": {"−1.5 to 0 eV": 0.62, "−0.3 to 0 eV": 0.49, "0 to 0.3 eV": 0.49, "0 to 1.5 eV": 0.74}, "shares_at_the_fermi_level_percent": {"Ti 3d": 72, "In 5p": 18, "In 5s": 2, "Ag 4d": 1, "the rest": 7}, "states_at_the_fermi_level_per_eV_per_atom_of_its_element": {"Ti 3d": 1.17, "Ag 4d": 0.033, "In 5s": 0.016, "In 5p": 0.2}}, "structure": {"cell": {"a": 3.024, "c": 12.648}, "sites": [["Ti", "2g", 0, 0, 0.3339], ["Ag", "1a", 0, 0, 0], ["In", "1d", 0.5, 0.5, 0.5], ["In", "2h", 0.5, 0.5, 0.169]], "relaxed_in": "r²SCAN", "starting_structure": "a calculated one from the Alexandria database"}, "ground_state": {"method": "r²SCAN", "program": "our DFT code", "energy_above_hull_meV_per_atom": 43, "magnetic_order": "antiferromagnetic", "kind_of_order_is_decided_in_this_method": false}, "notes_on_the_results": {"notes": ["Within 1.5 eV of the Fermi level the density of states, per eV and atom and averaged over about 0.1 eV, is highest (1.31) at +1.10 eV. Within 1.5 eV of the Fermi level it is lowest (0.32) at +0.30 eV.", "The remaining notes are on the crystal's structure and ground state.", "The magnetic order is undecided, since the lowest states are too close to rank with confidence. Only some starts reach its moments, and DFT often gives such a metal moments that the real one lacks, so this one's may not be real."]}, "run_times": {"this_property": ["Our DFT code, r²SCAN single point with density of states (12 atoms, 9×9×9 k-mesh, 16×16×16 k-mesh for the density of states, spin-polarised): 59 s on 16 vCPUs (AMD EPYC)."]}}